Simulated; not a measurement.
{"formula": "Sr2NiP", "space_group": "R3m", "property": "electric field gradients and quadrupole couplings", "method": {"name": "r²SCAN+rVV10", "program": "our DFT code", "known_error": "In our tests on 74 crystals, 83 quadrupole couplings of various elements lay typically 10% from the measured ones, and within 25% four times in five, though small ones can be far off."}, "notes": ["The gradients are for atoms at rest. Vzz is the tensor's principal value of largest size. A coupling is the size of eQVzz/h, for the isotope's tabulated quadrupole moment Q (Stone, IAEA, INDC(NDS)-0833, 2021). A site's number counts its element's sites in the structure's order.", "The gradient at Ni is less sure than the known error says. In our repeats of gradients over 0.3 × 10²¹ V/m² that passed our other checks, our DFT code's and VASP's sizes differed by over a quarter at 17 of 48 sites of Ni and 12 of 44 of Ir, against 4% of all others."], "caution": "Some of these results are doubtful; see the notes after them.", "structure": {"cell": {"a": 4.027, "c": 23.928}, "sites": [["Sr", "3a", 0, 0, 0], ["Sr", "3a", 0, 0, 0.1694], ["Ni", "3a", 0, 0, 0.4179], ["P", "3a", 0, 0, 0.7515]], "relaxed_in": "r²SCAN+rVV10", "starting_structure": "a calculated one from the Alexandria database"}, "values": {"sites": {"Sr1": {"Vzz_1e21_V_per_m2": -4.48, "asymmetry": 0.0, "isotope": "87Sr", "quadrupole_coupling_size_MHz": 33.0, "highest_NQR_line_MHz": 5.5}, "Sr2": {"Vzz_1e21_V_per_m2": -4.5, "asymmetry": 0.0, "isotope": "87Sr", "quadrupole_coupling_size_MHz": 33.2, "highest_NQR_line_MHz": 5.53}, "Ni": {"Vzz_1e21_V_per_m2": 6.73, "asymmetry": 0.0, "Vzz_axis": "along c", "isotope": "61Ni", "quadrupole_coupling_size_MHz": 26.4, "highest_NQR_line_MHz": 13.2}, "P": {"Vzz_1e21_V_per_m2": -1.17, "asymmetry": 0.0}}}, "ground_state": {"method": "r²SCAN+rVV10", "program": "our DFT code", "energy_above_hull_meV_per_atom": 64, "magnetic_order": "none"}, "notes_on_the_results": {"notes": ["By Löwdin's projections, Ni's d orbitals hold 8.94 electrons, and dxy + dx²−y² − (dxz + dyz)/2 − dz² is −0.12, with z along the axis of Vzz. These counts move charge from anions to cations, so they compare only between sites with like neighbours, and to about 0.03 electron. A positive imbalance makes Vzz more positive, but uneven p orbitals, which aren't counted, often outweigh it.", "At Sr1, Sr2 and P, a coarser mesh of k-points may change the gradient by up to a quarter, or by 0.04 × 10²¹ V/m² where it is small."]}, "run_times": {"this_property": ["Our DFT code, r²SCAN+rVV10 single point with electric field gradients, 2 runs (4 atoms): 23 s (4,000 k-points) and 31 s (10,800 k-points) on 16 vCPUs (AMD EPYC).", "Our DFT code, r²SCAN+rVV10 single point (4 atoms, 2,646 k-points): 15 s on 16 vCPUs (AMD EPYC).", "Together these used 18 vCPU-minutes."]}}